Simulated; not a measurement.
{"formula": "GdMnO3", "space_group": "Pnma", "property": "sound speeds, the Debye temperature, and rough estimates of the thermal conductivity", "method": {"name": "Christoffel's equation for sound, starting from the crystal as relaxed in r²SCAN+U (U = 1.7 eV on Mn)", "program": "dft", "run_in": "r²SCAN+U", "by_quantity": ["Debye temperature, longitudinal speed of sound, transverse speed of sound: r²SCAN+U, from the elastic constants"], "in_general": "The elastic constants, from strained cells in the ground state's own method, give the speeds and the Debye temperature. Cahill's model gives the conductivity of a glass, and Slack's formula a rough one for the crystal, with no scattering calculated and the anharmonicity guessed from Poisson's ratio. In our test on 51 measured crystals, with r²SCAN's elastic constants, Slack's was typically off by a factor of 2.6, either way. The ground state's own program gives the stresses. Our own scripts fit the elastic constants to them, and apply the published formulas."}, "values": {"longitudinal_sound_speed_of_a_polycrystal_in_km/s": 5.98, "shear_sound_speed_of_a_polycrystal_in_km/s": 3.19, "Debye_mean_of_the_sound_speeds_in_km/s": 3.54, "highest_sound_speed_in_any_direction_in_km/s": 6.4, "lowest_sound_speed_in_any_direction_in_km/s": 2.61, "acoustic_impedance_of_a_polycrystal_in_MRayl": 44.3, "Debye_temperature_from_the_elastic_constants_in_K": 465, "least_lattice_thermal_conductivity_at_300_K_by_Cahill's_model_in_W/(m_K)": 1.13, "lattice_thermal_conductivity_at_300_K_by_Slack's_formula_in_W/(m_K)": 5.2}, "structure": {"cell": {"a": 5.855, "b": 7.462, "c": 5.339}, "sites": [["Gd", "4c", 0.079, 0.25, 0.4832], ["Mn", "4a", 0, 0, 0], ["O", "4c", 0.4665, 0.25, 0.6061], ["O", "8d", 0.176, 0.5513, 0.7061]], "relaxed_in": "r²SCAN+U (U = 1.7 eV on Mn)", "starting_structure": "a measured one from the Crystallography Open Database"}, "notes_on_the_results": {"notes": ["Sound, from the elastic constants by the DFT code's r²SCAN+U: in a polycrystal 5.98 km/s lengthwise and 3.19 in shear, from a bulk modulus of 165 GPa, a shear modulus of 75.2 GPa and a density of 7.41 g/cm³. Its acoustic impedance is 44.3 MRayl.", "The three waves' speeds in km/s are 5.25, 3.60 and 3.25 along a; 6.30, 3.60 and 3.38 along b; 5.95, 3.38 and 3.25 along c. Over all directions they range from 2.61 to 6.40.", "Debye temperature: 465 K, from a mean speed of 3.54 km/s, which is over the single crystal's directions and weights the slowest waves most.", "Cahill's model gives 1.13 W/(m K) at 300 K for the conductivity that its lattice would have as a glass, which is roughly the least that it could have.", "Slack's formula gives 5.2 W/(m K) at 300 K, for 20 atoms in the primitive cell and a Grüneisen parameter of 1.79, which is only guessed from Poisson's ratio, 0.30. No scattering of phonons was calculated."]}, "run_times": {"this_calculation": ["r²SCAN+U relaxation in a fixed cell for the elastic constants, 6 runs (20 atoms, 880 k-points, spin-polarised): from 1.7 min (5 steps) to 3.1 min (6 steps) on one H100 GPU, summing to 16 min.", "r²SCAN+U relaxation in a fixed cell for the elastic constants (20 atoms, 880 k-points, spin-polarised, 5 steps): 8.3 min on 16 vCPUs (AMD EPYC).", "Together these used 2.2 vCPU-hours and 16 min of an H100."]}}